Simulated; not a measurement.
{"formula": "Fe4OF6", "space_group": "P4_2/nmc", "property": "relaxed structure and formation energy", "method": {"name": "r²SCAN+U (U = 2.5 eV on Fe)", "program": "dft", "known_error": "On oxides and halides with a U in our tests, it missed measured formation enthalpies by 0.03 eV per atom and volumes by 1% on average. Its competing phases and elements may have used any of our builds. Put on one zero, their energies agreed within 0.13 meV per atom in nine of ten, but about one magnetic run in fifty ended in another state."}, "notes": ["DFT took every step of the relaxation. No distortion of lower symmetry was looked for, except any that an order of spins or orbitals brings, so the crystal may be unstable against one.", "The hull is built from a list of measured and predicted phases of these elements, in the same method. Most of those were relaxed by a learned potential and then loosely by DFT, which in a few left the potential's cell as it was.", "The energies of the metals with a U, and of O₂, F₂ and Cl₂, each have a shift that is fitted to measured formation enthalpies.", "In our tests on fluorides of Cr and Co, the method favoured the metal's higher valence by about 0.2 eV per metal atom, which bears on the energy above the hull.", "A label such as F1 counts that element's sites, in the structure's order.", "The formation energy is relative to Fe's fitted energy, O₂'s fitted energy and F₂'s fitted energy.", "In our tests on five chlorides and bromides, the gap in r²SCAN with a U was up to 1.5 eV too narrow. We have tested no fluoride, whose gap may be several eV too narrow.", "r²SCAN+U can choose the wrong magnetic order, or give one to a crystal that really has none."], "caution": "Some of these results are doubtful; see the notes after them.", "structure": {"origin_choice": 2, "cell": {"a": 6.985, "c": 5.1}, "sites": [["Fe", "8g", 0.25, 0.0012, 0.0493], ["O", "2a", 0.75, 0.25, 0.75], ["F", "4d", 0.25, 0.25, 0.309], ["F", "8f", 0.5434, 0.4566, 0.25]], "relaxed_in": "r²SCAN+U (U = 2.5 eV on Fe)", "before_relaxation": {"source": "a calculated one from the Materials Project", "space_group": "P4_2/nmc", "origin_choice": 2, "cell": {"a": 7.096, "c": 5.183}, "sites": [["Fe", "8g", 0.25, 0.001, 0.0517], ["O", "2a", 0.75, 0.25, 0.75], ["F", "4d", 0.25, 0.25, 0.3215], ["F", "8f", 0.5426, 0.4574, 0.25]]}}, "values": {"formation_energy_eV_per_atom": -2.274, "energy_above_hull_meV_per_atom": 64, "band_gap_eV": 2.42, "gap_is_direct": true, "least_direct_gap_eV": 2.42, "density_g_per_cm3": 4.72, "volume_Å3_per_atom": 11.31, "magnetic_order": "antiferromagnetic", "kind_of_order_is_decided_in_this_method": true, "net_moment_μB_per_formula_unit": 0.0, "dimensions_of_bonding": 3, "is_polar": false, "nearest_neighbours_Å": {"Fe–O": 2.03, "Fe–F": 2.12}, "neighbours": {"Fe": "1 O at 2.03 Å and 6 F at 2.12 to 2.31 Å", "O": "4 Fe at 2.03 Å", "F1": "4 Fe (2 at 2.13 and 2 at 2.18 Å)", "F2": "4 Fe (2 at 2.12 and 2 at 2.31 Å)"}, "shortest_distances_of_other_pairs_Å": {"Fe–Fe": 3.22}, "lowest_mixture_of_other_formulas": [{"formula": "FeF2", "space_group": "P4_2/mnm", "share_of_atoms": 0.818, "formation_energy_eV_per_atom": -2.537, "structure_is_from": "the Materials Project"}, {"formula": "Fe3O4", "space_group": "Imma", "share_of_atoms": 0.159, "formation_energy_eV_per_atom": -1.65, "structure_is_from": "the Materials Project"}, {"formula": "Fe", "share_of_atoms": 0.023}], "energy_above_that_mixture_meV_per_atom": 64, "lower_form_from_a_second_start": {"space_group": "P4_2/nmc", "origin_choice": 2, "cell": {"a": 7.018, "c": 5.253}, "sites": [["Fe", "8g", 0.25, -0.0155, 0.0382], ["O", "2a", 0.75, 0.25, 0.75], ["F", "4d", 0.25, 0.25, 0.4348], ["F", "8f", 0.5354, 0.4646, 0.25]]}}, "notes_on_the_results": {"notes": ["Through its 1 O and 6 F, Fe shares edges with 9 Fe, and corners with 3 Fe.", "Started from a learned potential's guess instead, DFT relaxes the crystal into another form, with space group P4_2/nmc and 11.76 Å³ per atom, which is 23 meV per atom lower, and which the energy above the hull doesn't count. That form is antiferromagnetic, with moments of up to 3.37 μB within atomic spheres.", "Neighbours in that form: Fe has 5 F (1 at 1.94, 2 at 2.14 and 2 at 2.32 Å) and 1 O at 1.99 Å. O has 4 Fe at 1.99 Å. F1 has 2 Fe at 1.94 Å (148° apart). F2 has 4 Fe (2 at 2.14 and 2 at 2.32 Å). The shortest Fe–Fe distance is 3.22 Å.", "The other values and the later notes are of the crystal, and not of that form.", "No other structure of this formula was found to lie lower.", "The lowest calculated mixture of competing phases rests on the fitted energy of Fe, with which that metal's compounds are usually off by 0.1 eV for each of its atoms, and seldom by over 0.3. Alloys and other metal-rich compounds of Fe are left out in r²SCAN+U, and one of them might lower the mixture.", "Occupations of the d shells' natural orbitals, out of 1 for each spin, with U = 2.5 eV on Fe: Fe, majority 1.00 × 4, 0.99 and minority 0.99, 0.09, 0.06, 0.04, 0.03.", "The electrons with a U may settle in several states, and this is the lowest that a search found in this cell.", "The band gap is direct, at Γ. The valence bands are as high at a point near k = (0.01, 0.01, 0.38), to within 0.01 eV. Here k is in the reciprocal axes of the conventional cell."]}, "run_times": {"relaxation_and_ground_state": ["The learned potential PET-OMat, first guess at the structure, which DFT may not use (22 atoms): 8 s on 4 vCPUs (Intel Xeon).", "r²SCAN+U single point, 74 runs: from 9 s (22 atoms, 24 k-points, light settings) to 45 s (22 atoms, 24 k-points, spin-polarised, light settings) on 4 vCPUs (Intel Xeon), summing to 36 min.", "r²SCAN+U single point, 11 runs (spin-polarised): from 7 s (44 atoms, 16 k-points, light settings) to 63 s (22 atoms, 144 k-points) on 16 vCPUs, summing to 4.9 min.", "r²SCAN+U search for the lowest filling of the orbitals, 4 runs (22 atoms, spin-polarised, light settings): from 24 s to 23 min (both of those: 8 k-points) on 4 vCPUs (Intel Xeon), summing to 27 min.", "r²SCAN+U relaxation, 7 runs (spin-polarised): from 6 s (22 atoms, 24 k-points, 5 steps) to 36 s (22 atoms, 144 k-points, 5 steps) on 16 vCPUs, summing to 2.3 min.", "r²SCAN+U single point with band energies, 2 runs (22 atoms, 144 k-points, spin-polarised): 52 s (bands at 22 k-points) and 70 s (bands at 67 k-points) on 16 vCPUs (Intel Xeon).", "Together these used 6.6 vCPU-hours."]}}